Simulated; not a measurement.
{"material": "amorphous Si₇₀Al₂₂Zr₈ oxynitride with 44% N", "family": "silicate glasses and oxynitrides", "design": {"base": "Si", "second": "Zr", "second_percent": 8, "third": "Al", "third_percent": 22, "fourth": null, "fourth_percent": 0, "nitrogen": 44}, "nominal_atomic_percent": {"Al": 8.63, "N": 26.74, "O": 34.03, "Si": 27.46, "Zr": 3.14}, "method": "One cell of this glass, which learned potentials quenched from the melt and DFT then relaxed. One cell's values scatter about the glass's. Springs kept the hot anions from pairing. So fast a quench leaves more disorder than a real glass has, and the composition may really crystallise or unmix. VASP then calculated the cells in r²SCAN+rVV10 at one k-point, without spin. A learned potential proposes how the ions follow a strain or a field, and directions in which it slides are pinned. That can leave one cell's modulus a fifth too high. The moduli are Voigt's averages, an upper bound. Neighbours are counted within 1.32 times the cation's usual distance to its three nearest anions, and their means are over the cations. The mean bond length averages each kind of bond's median. The formation energy is from the elements' crystals and molecules, with no correction. The electrons' responses are plain r²SCAN's. The spectrum is of independent electrons on a finer mesh, with the empty bands raised by HSE06's shift. Tauc's line is fitted where α is 30,000 to 200,000 per cm, and no gap is given where it ends well below the cells' lowest transitions. The index is at 633 nm, from ε∞ in a finite field, with that spectrum's dispersion.", "check_against_measurements": {"summary": "Against measurements on dense films and bulk glasses of oxides and oxynitrides, this method's mean error, and its root-mean-square error in a change, were: density 1% low and 5% (45 cases); Young's modulus 18% low and 21% (29 cases); index 1% high and 3% (34 cases); dielectric constant κ 3% low and 37% (76 cases); Tauc gap 13% low and 23% (31 cases, and 1 with no value). Over amorphous materials of all sorts, they were 1% high and 2% for 50 bond lengths, and 1% high and 13% for 53 coordination numbers. No formation energy or thermal conductivity was compared.", "properties": {"density": {"bar": "met", "least_change_taken_as_resolved": "12%"}, "Young's modulus": {"bar": "missed, with an error in a change of 21% (23% among films), against a bar of 11% and 64% for predicting no change", "least_change_taken_as_resolved": "26%"}, "refractive index": {"bar": "missed, with an error in a change of 4.1% among films, against a bar of 3.5% and 19% for predicting no change", "least_change_taken_as_resolved": "7%"}, "dielectric constant κ": {"bar": "missed, with an error in a change of 37% (45% among films), against a bar of 15% and 90% for predicting no change", "least_change_taken_as_resolved": "45%"}, "Tauc gap": {"bar": "missed, with an error in a change of 23%, against a bar of 9% and 39% for predicting no change", "least_change_taken_as_resolved": "26%"}, "mean bond length": {"bar": "missed, with an error in a change of 2.7% among films, against a bar of 2% and 22% for predicting no change", "least_change_taken_as_resolved": "4%"}, "mean coordination number": {"bar": "missed, with an error in a change of 13% (15% among films), against a bar of 10% and 69% for predicting no change", "least_change_taken_as_resolved": "17%"}}}, "atoms_in_the_cell": {"Al": 9, "N": 27, "O": 35, "Si": 28, "Zr": 3}, "density_g_per_cm3": 3.167, "youngs_modulus_gpa": 168.595, "mean_coordination": 4.25, "mean_bond_length_angstrom": 1.775, "formation_energy_ev_per_atom": -2.157, "static_dielectric_constant": 8.699, "refractive_index": 1.857, "tauc_gap_ev": 3.785, "bulk_modulus_gpa": 132.789, "shear_modulus_gpa": 65.428, "electronic_dielectric_constant": 3.361, "hse06_gap_between_levels_at_gamma_ev": 3.951, "failures": [], "structure_from_the_learned_potential": {"cubic_cell_side_angstrom": 10.557, "positions_angstrom": {"Al": [[5.975, 6.0, 3.364], [4.201, 4.419, 5.273], [4.132, 1.499, 5.775], [2.823, 6.814, 6.076], [7.184, 8.628, 4.817], [0.593, 2.393, 2.413], [7.711, 4.288, 6.019], [2.633, 2.63, 7.747], [6.111, 4.313, 8.272]], "N": [[5.296, 4.42, 3.827], [4.707, 7.151, 2.684], [8.496, 3.47, 4.594], [1.59, 6.703, 7.504], [1.267, 9.69, 3.672], [5.642, 9.379, 4.189], [6.827, 1.079, 8.537], [9.901, 6.898, 1.725], [8.79, 4.533, 0.025], [8.859, 1.443, 0.115], [4.047, 1.306, 8.032], [9.664, 5.758, 8.19], [7.936, 5.559, 2.698], [5.327, 3.336, 9.567], [4.624, 0.486, 10.317], [6.909, 2.822, 2.331], [4.885, 1.684, 3.981], [9.428, 0.466, 7.946], [8.141, 9.447, 9.823], [7.532, 9.58, 6.414], [5.297, 8.378, 0.3], [9.705, 8.232, 7.168], [10.076, 1.409, 3.574], [2.667, 5.44, 4.88], [3.738, 9.685, 2.221], [5.851, 4.769, 6.487], [5.35, 9.36, 8.126]], "O": [[7.183, 7.159, 7.306], [0.664, 3.17, 0.685], [7.825, 3.811, 7.808], [9.436, 9.813, 2.343], [4.41, 3.104, 1.627], [4.425, 6.935, 6.795], [2.848, 7.314, 0.42], [7.999, 7.162, 0.248], [1.845, 1.234, 2.02], [9.909, 10.106, 5.337], [1.385, 1.453, 7.97], [2.933, 4.123, 10.439], [1.697, 4.111, 7.95], [0.612, 8.322, 9.419], [5.747, 0.772, 6.046], [2.819, 9.345, 9.189], [9.374, 3.211, 2.053], [0.9, 5.539, 10.044], [10.25, 2.514, 6.306], [1.736, 5.027, 2.159], [6.428, 10.546, 1.641], [1.564, 9.076, 6.6], [7.561, 0.518, 4.049], [8.631, 7.93, 4.063], [4.932, 5.603, 0.566], [9.987, 2.974, 8.962], [3.18, 8.329, 4.77], [1.31, 9.409, 0.955], [8.595, 5.806, 5.789], [3.513, 3.078, 6.207], [6.935, 5.648, 9.123], [6.331, 6.941, 4.893], [2.866, 0.398, 5.464], [0.775, 3.504, 3.948], [0.094, 6.029, 4.094]], "Si": [[8.301, 0.535, 9.307], [4.409, 7.105, 1.008], [1.577, 4.581, 0.592], [4.085, 10.282, 8.832], [10.42, 1.864, 7.808], [8.097, 3.804, 2.972], [0.763, 8.134, 7.685], [5.057, 9.97, 1.007], [9.977, 2.666, 4.736], [9.143, 9.815, 6.733], [8.642, 5.912, 1.064], [1.421, 5.097, 3.816], [4.341, 8.604, 3.485], [2.018, 8.533, 10.307], [4.481, 4.031, 0.323], [10.229, 10.306, 3.767], [8.869, 6.772, 7.034], [5.905, 6.482, 6.413], [2.116, 10.237, 2.243], [6.376, 10.434, 7.303], [5.99, 0.471, 4.356], [9.601, 2.991, 0.07], [9.351, 6.685, 3.349], [8.439, 4.889, 8.958], [5.333, 2.969, 2.981], [0.875, 5.414, 8.378], [5.326, 1.668, 9.238], [2.139, 9.602, 5.161]], "Zr": [[9.569, 8.678, 0.621], [6.675, 8.057, 9.36], [8.018, 1.081, 2.106]]}}, "structure_relaxed_by_dft": {"cubic_cell_side_angstrom": 10.552, "positions_angstrom": {"Al": [[5.981, 5.997, 3.359], [4.204, 4.422, 5.276], [4.126, 1.496, 5.782], [2.819, 6.823, 6.078], [7.182, 8.617, 4.825], [0.601, 2.394, 2.414], [7.699, 4.284, 5.999], [2.634, 2.623, 7.744], [6.111, 4.306, 8.262]], "N": [[5.318, 4.415, 3.837], [4.712, 7.147, 2.679], [8.498, 3.467, 4.582], [1.6, 6.7, 7.507], [1.267, 9.672, 3.663], [5.648, 9.374, 4.189], [6.822, 1.079, 8.541], [9.889, 6.905, 1.723], [8.784, 4.533, 0.029], [8.87, 1.43, 0.125], [4.041, 1.297, 8.02], [9.668, 5.739, 8.172], [7.93, 5.557, 2.697], [5.326, 3.331, 9.565], [4.604, 0.483, 10.307], [6.902, 2.815, 2.31], [4.883, 1.69, 3.986], [9.423, 0.472, 7.945], [8.133, 9.44, 9.818], [7.532, 9.583, 6.412], [5.281, 8.385, 0.291], [9.699, 8.225, 7.171], [10.102, 1.41, 3.596], [2.677, 5.448, 4.878], [3.739, 9.684, 2.226], [5.839, 4.768, 6.481], [5.345, 9.351, 8.121]], "O": [[7.177, 7.166, 7.295], [0.668, 3.177, 0.688], [7.815, 3.784, 7.779], [9.443, 9.813, 2.343], [4.402, 3.118, 1.63], [4.419, 6.931, 6.803], [2.845, 7.301, 0.425], [7.985, 7.172, 0.247], [1.835, 1.228, 2.007], [9.915, 10.098, 5.341], [1.381, 1.459, 7.997], [2.933, 4.139, 10.432], [1.705, 4.105, 7.956], [0.601, 8.308, 9.422], [5.737, 0.771, 6.048], [2.807, 9.325, 9.171], [9.367, 3.187, 2.041], [0.892, 5.545, 10.042], [10.255, 2.532, 6.317], [1.738, 5.033, 2.16], [6.419, 10.542, 1.639], [1.563, 9.068, 6.592], [7.558, 0.536, 4.048], [8.63, 7.937, 4.064], [4.947, 5.606, 0.55], [9.955, 2.991, 8.969], [3.183, 8.324, 4.765], [1.313, 9.406, 0.95], [8.577, 5.805, 5.781], [3.517, 3.081, 6.21], [6.955, 5.627, 9.104], [6.318, 6.941, 4.892], [2.86, 0.401, 5.452], [0.771, 3.521, 3.948], [0.1, 6.046, 4.097]], "Si": [[8.298, 0.535, 9.308], [4.413, 7.104, 1.005], [1.576, 4.589, 0.592], [4.074, 10.265, 8.818], [10.409, 1.872, 7.82], [8.086, 3.795, 2.963], [0.762, 8.126, 7.683], [5.041, 9.968, 1.003], [9.981, 2.67, 4.744], [9.143, 9.814, 6.735], [8.63, 5.917, 1.057], [1.427, 5.108, 3.819], [4.347, 8.601, 3.485], [2.015, 8.518, 10.301], [4.481, 4.037, 0.319], [10.23, 10.302, 3.771], [8.864, 6.764, 7.033], [5.9, 6.479, 6.414], [2.116, 10.226, 2.239], [6.372, 10.427, 7.302], [5.983, 0.472, 4.356], [9.589, 2.992, 0.101], [9.347, 6.687, 3.345], [8.46, 4.842, 8.94], [5.334, 2.968, 2.976], [0.877, 5.411, 8.372], [5.311, 1.663, 9.233], [2.136, 9.597, 5.155]], "Zr": [[9.578, 8.682, 0.616], [6.671, 8.042, 9.357], [8.006, 1.067, 2.104]]}}, "run_times": ["melt and quench on the learned potential PET-MAD-S 1.6, 6 runs (97 to 102 atoms): 6,379 to 10,270 s each on 4 vCPUs (AMD EPYC).", "r²SCAN+rVV10 relaxation in VASP, 6 runs (97 to 102 atoms): 169 to 413 s each on 16 vCPUs (AMD EPYC, Intel Xeon).", "r²SCAN response to a field in VASP, 4 runs (97 to 102 atoms): 511 to 1,493 s each on 16 vCPUs (AMD EPYC, Intel Xeon).", "r²SCAN+rVV10 force constants in VASP, 4 runs (97 to 102 atoms): 374 to 565 s each on 16 vCPUs (AMD EPYC, Intel Xeon).", "r²SCAN+rVV10 elastic constants in VASP, 6 runs (97 to 102 atoms): 495 to 882 s each on 16 vCPUs (AMD EPYC, Intel Xeon).", "HSE06 levels in VASP, 4 runs (97 to 102 atoms): 84 to 143 s each on 16 vCPUs (AMD EPYC, Intel Xeon).", "r²SCAN optical spectrum in VASP, 4 runs (97 to 102 atoms): 394 to 626 s each on 16 vCPUs (AMD EPYC, Intel Xeon)."]}